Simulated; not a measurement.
{"property": "formation energy and charge levels of a defect in a 2D semiconductor or insulator", "host": "monolayer h-BN (honeycomb)", "formula": "BN", "defect": "Pb on a site of B beside an adatom of H", "symbol": "Pb_B–H_ad", "series": ["Atoms on a site of B, beside an adatom of H, in monolayer h-BN, with what is put in changing", "Monolayers with Pb on the site of a cation beside H as an adatom, with the host changing"], "method": "Plane-wave PAW DFT in our DFT code, on a free-standing monolayer that repeats only in its plane, with no symmetry and no vibrations. r²SCAN+rVV10 made 91 rough relaxations in a cell of 50 sites at one k-point, from different sites, remade bonds, random moves and net spins, and from the lowest neutral shapes among 120 relaxations in a learned potential. The search had no starts from the learned potential PET-MAD. In 3,051 other cases its starts gave a neutral form over 0.1 eV (4% of a typical gap) below the other first starts' in 1.0%, and such a form of another defect in 2.4%. That test covered only neutral states. r²SCAN+rVV10 relaxed the lowest few at each charge in the main cell of 162 sites at Γ, and HSE06, which has no dispersion here, relaxed the lowest few of those, and each charge's shape at the next. r²SCAN+rVV10 also tried HSE06's lowest. rev-vdW-DF2 relaxed only r²SCAN+rVV10's lowest, or failing that HSE06's. Each of these three functionals has its own lattice, which is held. Forces were brought under 0.025 eV/Å. The charges from −2 to +2 were tried. The screened hybrid is a single point on HSE06's structure. It is r²SCAN with a share of exact exchange that follows the sheet's calculated screening, from 18% at short range to 100% at long range. Spin–orbit coupling is only in the values that name it, which are single points with any moment along the normal. Each listed charge's lowest state in the main cell was tested by our DFT code's search for lower electronic states. A charged cell is corrected to a lone defect by our own form of the dielectric-slab correction (after Komsa and others, Phys. Rev. X 4, 031044), with r²SCAN+rVV10's static polarisabilities and the far atoms' potentials.", "lab_check_and_known_error": "This kind missed its lab check for levels, sites and ionisation energies, and passed it for the type of doping. The levels were measured by tunnelling in Mo and W dichalcogenides on substrates, while these sheets are free, and are themselves uncertain by 0.1 to 0.35 eV. With spin–orbit shifts added, HSE06's one-electron levels missed 21 measured depths by 0.30 eV on average (14% of the gap, against a mark of 10%), mostly by being shallower, and ordered 87% of clearly different pairs rightly. Its charge transition levels missed 12 by 0.29 eV (15%), the screened hybrid's by 0.27 (14%), and both ordered only 55% rightly. HSE06 had the measured type of doping in 24 of 26 cases, and the site, shape or spin in 10 of 14, some of them measured on thicker crystals, and two hosts' ionisation energies missed by 3% on average. Before doubtful measurements were set aside those were 25 of 29, 10 of 15 and, for three hosts, 6%. No formation energy was checked against a measurement. In r²SCAN+rVV10, and mostly in Mo and W dichalcogenides, a cell about twice as large moved formation energies and levels by 0.02 eV on average (under 1% of the mean energy or gap), though a shallow carrier's can move by 0.2. In that functional VASP repeated 49 formation energies to 0.02 eV on average (0.7% of their mean size), and 99 levels to under 0.01 eV (0.3% of the gap). In 59 cases from across this kind, a search with three times the starts found an HSE06 state that was over 0.1 eV lower (4% of a typical gap) at 10 of 195 charges, by up to 0.85 eV, though at none in a Mo or W dichalcogenide.", "definitions": "A defect counts as named while its guests stay near their sites and no other atom leaves its own by most of a bond. Other defects of the same atoms, such as swaps, weren't searched in full. Charge transition levels are thermodynamic, between the lowest shapes and spins found at each charge, and include the weakly screened energy of charging a sheet in vacuum. Of the band gaps, only the screened hybrid's and G₀W₀'s have that energy too, so a level just beyond another method's edge (a negative depth) can be inside a free sheet's gap. The screened hybrid's depths can be a few tenths of an eV too large, as its gap is mostly wider than G₀W₀'s and lacks spin–orbit coupling. A substrate or a dielectric would narrow the gap, and make donors and acceptors shallower. A carrier spreads over the cell if its mean weight on the outer half of the atoms is over 60% of that on all. A charge that is only such a carrier isn't counted, and a method that doesn't hold a charge has no value for its levels. A defect that is positive at mid-gap acts as a donor, and one that is negative as an acceptor, while a neutral one may still be a deep trap. There two charges are given where a level lies within 0.1 eV, and a neutral defect's spread carrier counts as given up. The screening length is 2π times the in-plane polarisability. One-electron levels are Kohn–Sham eigenvalues above that method's valence band, aligned by the far atoms with no charge correction. They're among the ten bands on either side of the last filled one, less those that spread over the cell. Without spin or spin–orbit coupling each holds two electrons. HSE06's solid reservoirs have r²SCAN+rVV10's cells, which are scaled to its own minimum unless they hold layers, chains or molecules. In a limit that is rich in one of the host's elements, the monolayer sets the other's, and no further compound is considered. A method in which the monolayer is unstable against its elements has no such limits. Heights count from the bent sheet, and nearest atoms are in Å from the defect's middle, with z along the normal. Moments are Hirshfeld's. A small v is a vacancy.", "notes": ["The bottom of this sheet's conduction band is a weakly bound state near the vacuum level, so depths from it are less sure.", "Pb_B–H_ad(+1) bends or strains the whole cell, so its energy depends on the cell's size.", "Pb_B–H_ad(-1) bends or strains the whole cell, so its energy depends on the cell's size.", "At the charge +2, HSE06 didn't hold a further hole at the defect.", "At the charge -2, HSE06 didn't hold a further electron at the defect."], "host_values": {"lattice_constants_Å": {"HSE06": [2.495], "r²SCAN+rVV10": [2.499], "rev-vdW-DF2": [2.509]}, "bonds_in_HSE06_Å": {"B–N": [1.44]}, "band_gap_eV": {"HSE06": 5.67, "screened hybrid": 7.72, "r²SCAN+rVV10": 5.21, "rev-vdW-DF2": 4.36, "r²SCAN+rVV10 with spin–orbit coupling": 5.21, "G₀W₀ from r²SCAN, on HSE06's structure": 7.34}, "valence_band_from_the_vacuum_eV": {"HSE06": -6.57, "screened hybrid": -7.85, "r²SCAN+rVV10": -6.04, "rev-vdW-DF2": -5.97, "r²SCAN+rVV10 with spin–orbit coupling": -6.04}, "static_screening_length_in_r²SCAN+rVV10_Å": 8.6, "formation_energy_eV_per_formula_unit": {"HSE06": -2.67, "r²SCAN+rVV10": -2.69, "rev-vdW-DF2": -2.55}}, "formation_energy_when_neutral_eV": {"caution": "Some of these results are doubtful; see the notes after them.", "from fcc Pb, H₂ gas and α-B": {"HSE06": 4.66, "r²SCAN+rVV10": 4.5, "rev-vdW-DF2": 4.46}, "on the two limits": "They are lower bounds, since a guest's own compounds with the host's elements may form first, which can raise them by several eV.", "B-rich, with Pb from fcc Pb and H from H₂ gas": {"HSE06": 4.66, "r²SCAN+rVV10": 4.5, "rev-vdW-DF2": 4.46}, "N-rich, with Pb from fcc Pb and H from H₂ gas": {"HSE06": 1.99, "r²SCAN+rVV10": 1.81, "rev-vdW-DF2": 1.91}, "notes_on_the_results": {"caution": ["The defect bends or strains the whole cell, so its energies depend on the cell's size, and a substrate would change them."]}}, "energy_to_part_it_into_its_two_neutral_defects_eV": {"HSE06": 4.82, "r²SCAN+rVV10": 4.6, "rev-vdW-DF2": 4.56}, "charge_with_the_Fermi_level_at_mid_gap": {"HSE06": "0", "screened hybrid": "0", "r²SCAN+rVV10": "0", "rev-vdW-DF2": "0"}, "charges_stable_within_the_gap": {"HSE06": [0, -1], "screened hybrid": [1, 0, -1]}, "charge_transition_levels": [{"transition": "(+1/0)", "from_the_vacuum_eV": {"HSE06": -6.94, "screened hybrid": -7.03, "r²SCAN+rVV10": -6.53, "rev-vdW-DF2": -6.48, "r²SCAN+rVV10 with spin–orbit coupling": -6.55}, "above_the_valence_band_eV": {"HSE06": -0.37, "screened hybrid": 0.81, "r²SCAN+rVV10": -0.49, "rev-vdW-DF2": -0.51, "r²SCAN+rVV10 with spin–orbit coupling": -0.51}, "below_the_conduction_band_eV": {"HSE06": 6.04, "screened hybrid": 6.91, "r²SCAN+rVV10": 5.7, "rev-vdW-DF2": 4.87, "r²SCAN+rVV10 with spin–orbit coupling": 5.71}}, {"transition": "(0/-1)", "from_the_vacuum_eV": {"HSE06": -1.85, "screened hybrid": -1.95, "r²SCAN+rVV10": -1.9, "rev-vdW-DF2": -2.09, "r²SCAN+rVV10 with spin–orbit coupling": -2.0}, "above_the_valence_band_eV": {"HSE06": 4.72, "screened hybrid": 5.9, "r²SCAN+rVV10": 4.14, "rev-vdW-DF2": 3.88, "r²SCAN+rVV10 with spin–orbit coupling": 4.04}, "below_the_conduction_band_eV": {"HSE06": 0.95, "screened hybrid": 1.82, "r²SCAN+rVV10": 1.07, "rev-vdW-DF2": 0.48, "r²SCAN+rVV10 with spin–orbit coupling": 1.16}}], "agreement_of_the_methods": "HSE06, r²SCAN+rVV10 and rev-vdW-DF2 agree on the sign of the formation energy from the elements, and span 0.20 eV, or 4% of the largest. HSE06, screened hybrid, r²SCAN+rVV10 and rev-vdW-DF2 agree on its charge at mid-gap. From the vacuum, the 4 functionals' (+1/0) levels span 0.55 eV, or 10% of HSE06's gap. From the vacuum, the 4 functionals' (0/-1) levels span 0.24 eV, or 4% of HSE06's gap.", "states": [{"charge": 1, "method": "HSE06", "net_spin_μB": 1, "structure": "One Pb lies 1.87 Å along the normal and 0.20 Å sideways from a site of B, with 3 N at 2.20, 2.32 and 2.49 Å. One H lies 0.57 Å along the normal and 0.59 Å sideways from a site of B, with 1 N at 1.01 Å. The sheet bends by 0.6 Å across the cell. The Pb and the H are 2.52 Å apart.", "largest_moments_μB": ["N 0.58", "N 0.10", "N 0.05"], "Bader_charges_e": ["Pb +1.24", "H +0.43"], "one_electron_levels_in_the_gap_eV": {"HSE06": ["3.50: up, empty, 65% on Pb, 20% on N, 13% on B", "4.04: up, empty, 59% on Pb, 23% on N, 17% on B", "5.42: up, empty, 35% on B, 32% on Pb, 29% on N", "5.52: up, empty, 64% on B, 25% on N, 10% on Pb", "5.64: up, empty, 48% on B, 28% on N, 17% on Pb, 7% on H", "0.60: down, empty, 81% on N, 15% on B", "3.50: down, empty, 65% on Pb, 20% on N, 14% on B", "4.09: down, empty, 58% on Pb, 25% on N, 17% on B", "5.44: down, empty, 39% on B, 30% on N, 27% on Pb", "5.54: down, empty, 66% on B, 27% on N, 7% on Pb"], "r²SCAN+rVV10 with spin–orbit coupling": ["0.07: empty", "3.19 (×2): empty", "4.29 (×2): empty", "5.13 (×2): empty"]}, "charge_correction_eV": 0.96, "nearest_atoms": ["Pb -0.05 0.06 2.34", "H 0.29 -0.15 -0.15", "N 1.07 -0.67 0.24", "N -0.24 1.66 0.85", "N -1.64 -0.73 0.85", "B 2.31 0.11 0.28", "B 1.03 -2.11 0.17", "B -1.51 -2.11 0.37", "B 1.00 2.30 0.50", "B -1.50 2.30 0.58", "B -2.80 0.11 0.56", "N 2.25 1.54 0.40", "N -0.25 -2.79 0.20", "N -2.75 1.54 0.55"]}, {"charge": 0, "method": "HSE06", "net_spin_μB": 0, "structure": "One Pb lies 1.81 Å along the normal and 0.18 Å sideways from a site of B, with 3 N at 2.19 (×2) and 2.52 Å. One H lies 0.56 Å along the normal and 0.54 Å sideways from a site of B, with 1 N at 1.01 Å. The sheet bends by 0.7 Å across the cell. The Pb and the H are 2.46 Å apart.", "Bader_charges_e": ["Pb +1.16", "H +0.45"], "one_electron_levels_in_the_gap_eV": {"HSE06": ["0.08: filled, 86% on N, 11% on B", "0.18: filled, 84% on N, 13% on B", "4.45: empty, 63% on Pb, 21% on N, 15% on B", "5.31: empty, 47% on Pb, 28% on N, 25% on B"], "r²SCAN+rVV10 with spin–orbit coupling": ["0.08 (×2): filled", "0.22 (×2): filled", "3.62 (×2): empty", "4.75 (×2): empty"]}, "nearest_atoms": ["Pb -0.05 0.03 2.32", "H 0.26 -0.15 -0.11", "N 1.10 -0.64 0.18", "N -0.17 1.74 0.96", "N -1.59 -0.72 0.96", "B 1.04 -2.08 0.23", "B 2.32 0.14 0.23", "B 1.03 2.34 0.51", "B -1.51 -2.07 0.51", "B -1.44 2.32 0.68", "B -2.73 0.09 0.69", "N -0.22 -2.77 0.35", "N 2.28 1.58 0.35", "N -2.70 1.56 0.70"]}, {"charge": -1, "method": "HSE06", "net_spin_μB": 1, "structure": "One Pb lies 2.14 Å along the normal and 0.14 Å sideways from a site of B, with 2 N at 2.28 Å. From it, that site's other neighbours are 1 N at 3.16 Å. One H lies 0.38 Å along the normal and 0.50 Å sideways from a site of B, with 1 N at 1.01 Å. The sheet bends by 0.6 Å across the cell. The Pb and the H are 2.71 Å apart.", "largest_moments_μB": ["Pb 0.80"], "Bader_charges_e": ["Pb +0.53", "H +0.46"], "one_electron_levels_in_the_gap_eV": {"HSE06": ["0.13: up, filled, 62% on N, 25% on Pb, 11% on B", "0.18: up, filled, 86% on N, 12% on B", "0.34: up, filled, 79% on N, 13% on B, 7% on Pb", "0.88: up, filled, 82% on N, 13% on B", "1.24: up, filled, 80% on N, 16% on B", "3.95: up, filled, 74% on Pb, 14% on N, 10% on B", "0.18: down, filled, 86% on N, 12% on B", "0.23: down, filled, 72% on N, 15% on Pb, 11% on B", "0.41: down, filled, 66% on N, 21% on Pb, 12% on B", "0.92: down, filled, 80% on N, 13% on B", "1.24: down, filled, 80% on N, 16% on B", "5.64: down, empty, 56% on Pb, 22% on N, 21% on B"], "r²SCAN+rVV10 with spin–orbit coupling": ["0.12: filled", "0.16: filled", "0.23 (×2): filled", "0.34: filled", "0.40: filled", "0.92 (×2): filled", "1.34 (×2): filled", "3.52: filled", "4.85: empty"]}, "charge_correction_eV": 0.94, "nearest_atoms": ["Pb -0.27 0.16 2.62", "H 0.27 -0.16 -0.02", "N 1.15 -0.67 -0.07", "N -0.12 1.68 0.93", "N -1.52 -0.74 0.94", "B 2.33 0.09 0.11", "B 1.08 -2.07 0.11", "B 1.07 2.28 0.49", "B -1.44 -2.08 0.50", "B -1.37 2.27 0.64", "B -2.66 0.05 0.65", "N 2.33 1.53 0.28", "N -0.17 -2.79 0.28", "N -2.64 1.52 0.62"]}], "lowest_neutral_shapes_of_the_search": [{"method": "r²SCAN+rVV10, roughly, in the small cell", "above_the_lowest_eV": 0.0, "net_spin_μB": 0, "structure": "One Pb lies 1.79 Å along the normal and 0.25 Å sideways from a site of B, with 3 N at 2.19 (×2) and 2.51 Å. One H lies 0.61 Å along the normal and 0.54 Å sideways from a site of B, with 1 N at 1.01 Å. The sheet bends by 0.4 Å across the cell. The Pb and the H are 2.48 Å apart."}, {"method": "r²SCAN+rVV10, roughly, in the small cell", "above_the_lowest_eV": 1.15, "net_spin_μB": 0, "structure": "One Pb lies 1.76 Å along the normal and 0.27 Å sideways from a site of B, with 3 N at 2.18 (×2) and 2.33 Å. One H lies 1.54 Å from the sheet's middle plane, leaning from its nearest atom, with 1 N at 1.03 Å. The sheet bends by 0.7 Å across the cell. The Pb and the H are 2.70 Å apart."}], "run_times": ["r²SCAN+rVV10 single point in our DFT code (50 atoms): 9 s on 4 vCPUs (AMD EPYC).", "r²SCAN+rVV10 rough relaxations of the search, up to eight in turn, in our DFT code, 17 runs (51 atoms): 21 to 2,531 s each on 4 vCPUs (AMD EPYC 9755).", "relaxations with a learned potential, and not DFT (51 atoms): 3 s on one shared H100.", "r²SCAN+rVV10 single point in our DFT code, 5 runs (162 to 163 atoms): 28 to 156 s each on 16 vCPUs (AMD EPYC, AMD EPYC 9755).", "r²SCAN+rVV10 relaxation in our DFT code, 6 runs (163 atoms): 204 to 956 s each on 16 vCPUs (AMD EPYC 9755, Intel Xeon 6975P-C).", "HSE06 single point in our DFT code (162 atoms): 16 s on one H200.", "HSE06 relaxation in our DFT code, 7 runs (163 atoms): 17 to 34 s each on one H100.", "HSE06 search for a lower electronic state in our DFT code, 3 runs (163 atoms): 32 to 48 s each on one H100.", "r²SCAN+rVV10 search for a lower electronic state in our DFT code, 3 runs (163 atoms): 218 to 296 s each on 16 vCPUs (AMD EPYC 9755, Intel Xeon 6975P-C).", "screened hybrid single point in our DFT code (162 atoms): 33 s on one H200.", "screened hybrid single point with a search for a lower electronic state in our DFT code, 3 runs (163 atoms): 43 to 99 s each on one H100.", "rev-vdW-DF2 single point in our DFT code (162 atoms): 27 s on 16 vCPUs (AMD EPYC).", "rev-vdW-DF2 relaxation with a search for a lower electronic state in our DFT code, 3 runs (163 atoms): 237 to 373 s each on 16 vCPUs (AMD EPYC 9755).", "r²SCAN+rVV10 spin–orbit single point in our DFT code (162 atoms): 14 s on one H200.", "r²SCAN+rVV10 spin–orbit single point with a search for a lower electronic state in our DFT code, 3 runs (163 atoms): 18 to 33 s each on one H100."]}